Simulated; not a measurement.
{"formula": "SrScNi10", "space_group": "Pmmm", "property": "Bader charges", "method": {"name": "r²SCAN, with Bader's analysis of the density", "program": "our DFT code", "known_error": "In our tests on over 100 crystals, our DFT code's and VASP's mean charges of an element differed by 0.01 e in the median, and by about 0.3 e at most, in perchlorates, where our DFT code's match a calculation with all the electrons."}, "notes": ["A Bader charge is not an oxidation state: in a salt it's usually smaller, and in an alloy it also counts how the atoms share the space.", "Our own script averages the atoms' charges, and gives any maximum of the density on a bond between two like atoms of a non-metal or metalloid to those atoms.", "Electrons between the atoms, as in an electride, count as an atom's unless the density has a maximum there.", "The remaining notes are on the crystal's structure and ground state.", "r²SCAN can give a metal moments that are too large, or that the real one lacks, and can choose the wrong order."], "structure": {"cell": {"a": 3.913, "b": 4.843, "c": 8.435}, "sites": [["Sr", "1a", 0, 0, 0], ["Sc", "1g", 0, 0.5, 0.5], ["Ni", "1d", 0.5, 0, 0.5], ["Ni", "1f", 0.5, 0.5, 0], ["Ni", "2q", 0, 0, 0.3454], ["Ni", "2r", 0, 0.5, 0.1855], ["Ni", "4v", 0.5, 0.2562, 0.262]], "relaxed_in": "r²SCAN", "starting_structure": "a calculated one from the Alexandria database"}, "values": {"mean_charges_e": {"Sr": 1.29, "Sc": 1.68, "Ni": -0.3}, "mean_basin_volumes_Å3": {"Sr": 15.9, "Sc": 10.8, "Ni": 13.3}}, "ground_state": {"method": "r²SCAN", "program": "our DFT code", "energy_above_hull_meV_per_atom": 32, "magnetic_order": "ferromagnetic"}, "run_times": {"this_property": ["Our DFT code, r²SCAN single point with Bader charges (12 atoms, 550 k-points, spin-polarised): 56 s on 16 vCPUs (AMD EPYC)."]}}